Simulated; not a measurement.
{"material": "amorphous SiO₂/largely crystalline HfO₂ with an oxide layer of 75% Al and 25% Ga", "family": "dipole layers between amorphous silica and largely crystalline hafnia", "design": {"dopant": "Ga", "codopant": "Al", "share": 75}, "added_cations_1e14_per_cm2": {"Al": 5.44, "Ga": 1.81}, "method": "Learned potentials made this structure. NEP89 quenched the two films, and PET-MAD relaxed them, and then, with every mass set to 25 u, melted the middle of the stack at 5000 K, held it at 3200 K for 4.5 ps, cooled it to 1400 K in 9 ps and then to 100 K, and relaxed it. r²SCAN at 500 eV (PAW, Γ point, dipole correction) then relaxed it for up to 12 steps, towards 0.12 eV/Å. Atoms tagged 0 stayed where the potentials put them, and those tagged 2 moved as one body. The undoped stacks' and crystalline oxides' values were calculated beforehand in the DFT code, with the same PAW files. A threshold shift is the vacuum step of a blank, which is the same stack with a layer of HfO₂, less this stack's.", "check_against_measurements": "This method missed its check: for six elements, differences between mean shifts were 0.32 V off, where 0.25 was allowed and predicting no change gives 0.44. That supports a large change's direction, and not its size. The other quantities are unchecked. Measured with Al alone, in other stacks: +40 mV for each 10¹⁴/cm² (Suarez-Segovia et al., IEEE Electron Device Letters), and +0.12 V for 0.56 nm of its oxide (Zheng et al., IEEE Transactions on Electron Devices, 2022). No measured shift was compared for Ga.", "limits": "There is no silicon channel, gate metal or fixed charge, and the layer was put at the interface by hand. The potentials have no explicit long-range electrostatics. PET-MAD's energies favour large dipoles more than r²SCAN's do, so it probably exaggerates differences between layers. The slab's free faces can set its gap. The melt's height is fixed by an assumed volume for each oxide, which the added thickness mostly repeats.", "note": "This is one small glass. Its step scatters from glass to glass by 0.6 to 1.2 V, depending on the layer, so only the mean of many is a prediction. A state's shares are as the DFT code divides it among the atoms, and another division would give other shares.", "zero_of_the_shifts": "The blank only adds HfO₂ to HfO₂, which should shift nothing, yet its vacuum step lies 0.26 ± 0.05 V from that of the stack with no layer, for an unknown cause. So the zero of these shifts is unsure by about that much, and those from the blank were mostly more negative than the measured ones.", "threshold_shift_of_all_cells_V": {"mean": 0.193, "standard_error": 0.076, "cells": 128, "mean_from_the_stack_with_no_layer": 0.458}, "r2SCAN": {"vacuum_step_hafnia_less_silica_eV": -1.673, "slab_gap_eV": 3.974, "highest_filled_state_shares": {"O": 0.93, "Si": 0.01, "Hf": 0.01, "Al": 0.02, "Ga": 0.02}, "lowest_empty_state_shares": {"O": 0.51, "Si": 0.02, "Hf": 0.1, "Al": 0.05, "Ga": 0.32}, "threshold_shift_V": -0.254, "largest_force_left_eV_per_angstrom": 0.298, "dopants": {"Al": {"effective_coordination_number": 3.91, "oxygen_bond_angstrom": 1.764, "share_of_its_oxygens_on_Si": 0.25, "share_of_its_oxygens_on_Hf": 0.65}, "Ga": {"effective_coordination_number": 3.79, "oxygen_bond_angstrom": 1.86, "share_of_its_oxygens_on_Si": 0.14, "share_of_its_oxygens_on_Hf": 0.57}}, "Si_O_Si_bridges": 42, "oxygens_on_one_Si": 12, "O_O_bonds": 0}, "structure_from_the_learned_potentials": {"cell_angstrom": [10.5, 10.5, 28.0], "elements": "O O O O Si O O Si Si Si O O Si O O O O Si Si O O O O O Si Si O Si O O O O O Si Si Si O Si Si Si Si O O O O O O Si O O O O O O O O O O Si Si Si O O Si O O Si O O O Si O O O O O Hf O O Hf O O O O Hf O O O O O O O Hf O Hf O Hf O O Hf O O Hf Hf Hf Hf O Hf Hf O O Hf O O Hf O O O O O O Hf Hf O Hf O O O O O Hf Hf Hf O O Hf O Hf O O Hf O O O O O Al O Al O Al O O Ga Al O O O O O Ga Al O Al", "tags": "10110100000110001001000101100101011111111000110110010101111011101001000121111222212212211111221112221112111221121212212121112112121222221221122211111111111111111111", "positions_angstrom": [[2.731, 7.097, 9.746], [8.428, 9.501, 7.203], [1.187, 2.69, 9.427], [9.003, 4.83, 11.608], [6.46, 1.243, 5.727], [7.098, 6.748, 11.617], [7.334, 5.438, 5.444], [0.918, 10.482, 6.241], [5.293, 10.36, 7.971], [8.407, 6.592, 5.902], [3.147, 2.494, 5.81], [2.986, 8.063, 14.253], [6.62, 7.979, 10.742], [2.041, 4.934, 5.78], [6.105, 4.55, 7.693], [6.341, 0.931, 7.319], [5.143, 10.417, 9.547], [0.314, 2.493, 8.054], [7.405, 8.448, 7.899], [1.591, 9.985, 10.117], [0.814, 1.424, 6.963], [8.409, 8.034, 5.072], [5.873, 8.886, 7.51], [4.544, 5.152, 9.942], [0.693, 5.272, 6.648], [5.147, 10.327, 11.159], [5.439, 1.327, 11.694], [3.574, 0.929, 5.855], [9.287, 2.164, 8.447], [5.31, 2.74, 9.432], [3.861, 0.274, 7.331], [3.701, 9.863, 11.688], [2.281, 0.068, 5.343], [0.472, 9.454, 9.055], [9.753, 7.748, 18.315], [0.023, 5.068, 11.842], [0.203, 5.584, 13.426], [1.217, 6.702, 9.399], [9.018, 1.245, 9.77], [3.947, 6.863, 13.724], [2.181, 10.397, 11.587], [7.872, 6.982, 7.394], [10.147, 10.115, 5.292], [5.003, 0.852, 5.057], [6.276, 9.289, 11.656], [0.185, 7.931, 9.48], [0.218, 3.897, 7.312], [6.237, 2.366, 10.722], [2.141, 1.531, 11.571], [9.927, 5.966, 5.877], [1.153, 6.205, 7.875], [5.217, 7.625, 10.0], [7.592, 0.254, 5.066], [1.457, 9.986, 12.962], [3.555, 4.084, 7.82], [7.497, 1.445, 10.2], [3.343, 5.472, 14.27], [6.587, 3.676, 11.53], [0.904, 2.363, 11.001], [6.264, 4.364, 6.062], [4.081, 6.61, 10.49], [9.634, 10.308, 9.355], [0.787, 5.699, 10.602], [4.898, 4.13, 8.734], [9.933, 1.698, 11.051], [6.743, 2.852, 5.612], [3.355, 4.049, 6.195], [0.765, 3.599, 12.111], [0.94, 9.397, 7.445], [4.732, 4.597, 5.506], [8.635, 9.6, 5.594], [7.58, 8.433, 9.508], [4.557, 9.47, 21.128], [5.469, 1.984, 18.455], [8.034, 2.932, 16.998], [5.94, 4.555, 18.807], [9.614, 4.407, 17.511], [7.326, 0.724, 22.888], [2.028, 9.468, 20.922], [0.786, 2.47, 22.51], [7.326, 7.726, 22.899], [5.393, 7.203, 14.343], [7.326, 4.219, 22.894], [4.883, 4.224, 22.936], [1.991, 9.621, 14.84], [4.883, 7.718, 22.939], [4.562, 2.472, 21.123], [8.481, 7.6, 19.28], [0.718, 7.442, 18.943], [2.758, 2.464, 17.342], [3.142, 4.138, 19.335], [2.695, 9.165, 17.014], [6.031, 2.471, 22.516], [9.805, 9.47, 21.131], [7.206, 3.574, 15.246], [8.898, 2.645, 14.112], [7.227, 2.596, 18.876], [4.884, 0.723, 22.939], [7.277, 5.979, 20.939], [6.03, 9.47, 22.52], [7.116, 5.069, 13.868], [8.302, 7.528, 14.86], [1.512, 2.678, 18.891], [0.781, 5.971, 22.512], [4.508, 3.606, 17.784], [4.535, 9.382, 17.895], [0.703, 4.588, 18.789], [3.443, 7.72, 21.408], [6.026, 5.971, 22.52], [1.561, 3.465, 15.083], [8.482, 4.353, 19.166], [8.69, 7.722, 21.421], [9.345, 4.661, 15.471], [7.276, 9.472, 20.935], [6.931, 6.27, 18.482], [4.56, 5.972, 21.12], [10.138, 4.224, 22.941], [6.891, 5.569, 16.464], [2.079, 7.724, 22.886], [8.506, 1.03, 19.017], [9.806, 5.974, 21.127], [2.242, 5.997, 18.703], [9.709, 0.726, 17.367], [0.039, 2.635, 17.407], [3.446, 4.222, 21.404], [5.78, 7.772, 18.168], [8.654, 9.993, 13.224], [2.033, 2.473, 20.922], [0.167, 8.537, 14.996], [2.08, 4.218, 22.879], [10.167, 6.586, 15.168], [3.448, 0.721, 21.405], [8.694, 4.223, 21.419], [10.139, 0.722, 22.939], [9.809, 2.474, 21.127], [0.785, 9.468, 22.512], [3.205, 7.747, 19.233], [8.696, 0.722, 21.416], [2.079, 0.718, 22.876], [3.409, 5.276, 17.115], [1.714, 9.428, 18.827], [2.03, 5.977, 20.926], [10.137, 7.719, 22.943], [7.282, 2.476, 20.933], [0.817, 0.75, 18.877], [3.934, 6.673, 12.096], [5.055, 1.3, 15.453], [0.858, 0.642, 15.889], [7.364, 5.106, 12.074], [3.442, 0.088, 19.139], [2.067, 1.906, 15.804], [10.118, 9.242, 17.803], [1.125, 5.931, 16.358], [10.432, 3.663, 14.18], [6.832, 6.515, 14.91], [8.619, 0.037, 15.799], [5.215, 3.099, 15.934], [3.333, 0.966, 14.984], [9.33, 6.601, 17.228], [5.332, 10.452, 16.526], [8.143, 0.96, 14.035], [2.463, 5.016, 15.63], [6.534, 1.703, 14.492], [9.002, 9.171, 14.693]]}, "structure_after_r2SCAN": {"cell_angstrom": [10.5, 10.5, 28.0], "elements": "O O O O Si O O Si Si Si O O Si O O O O Si Si O O O O O Si Si O Si O O O O O Si Si Si O Si Si Si Si O O O O O O Si O O O O O O O O O O Si Si Si O O Si O O Si O O O Si O O O O O Hf O O Hf O O O O Hf O O O O O O O Hf O Hf O Hf O O Hf O O Hf Hf Hf Hf O Hf Hf O O Hf O O Hf O O O O O O Hf Hf O Hf O O O O O Hf Hf Hf O O Hf O Hf O O Hf O O O O O Al O Al O Al O O Ga Al O O O O O Ga Al O Al", "tags": "10110100000110001001000101100101011111111000110110010101111011101001000121111222212212211111221112221112111221121212212121112112121222221221122211111111111111111111", "positions_angstrom": [[2.767, 7.059, 9.785], [8.428, 9.501, 7.203], [1.192, 2.634, 9.437], [9.145, 4.935, 11.85], [6.46, 1.243, 5.727], [7.11, 6.685, 11.533], [7.334, 5.438, 5.444], [0.918, 10.482, 6.241], [5.293, 10.36, 7.971], [8.407, 6.592, 5.902], [3.147, 2.494, 5.81], [3.128, 7.774, 14.185], [6.653, 7.958, 10.703], [2.041, 4.934, 5.78], [6.105, 4.55, 7.693], [6.341, 0.931, 7.319], [5.126, 10.398, 9.538], [0.314, 2.493, 8.054], [7.405, 8.448, 7.899], [1.7, 9.996, 9.995], [0.814, 1.424, 6.963], [8.409, 8.034, 5.072], [5.873, 8.886, 7.51], [4.587, 5.123, 9.955], [0.693, 5.272, 6.648], [5.173, 10.323, 11.14], [5.477, 1.338, 11.631], [3.574, 0.929, 5.855], [9.287, 2.164, 8.447], [5.294, 2.708, 9.378], [3.861, 0.274, 7.331], [3.738, 9.879, 11.691], [2.281, 0.068, 5.343], [0.52, 9.415, 9.041], [9.793, 7.363, 17.994], [0.198, 5.107, 11.83], [0.738, 5.866, 13.146], [1.266, 6.654, 9.394], [9.018, 1.182, 9.717], [4.163, 6.648, 13.657], [2.196, 10.299, 11.511], [7.872, 6.982, 7.394], [10.147, 10.115, 5.292], [5.003, 0.852, 5.057], [6.272, 9.252, 11.636], [0.265, 7.906, 9.546], [0.218, 3.897, 7.312], [6.288, 2.309, 10.6], [2.033, 1.427, 11.648], [9.927, 5.966, 5.877], [1.153, 6.205, 7.875], [5.282, 7.609, 9.887], [7.592, 0.254, 5.066], [1.437, 9.666, 12.759], [3.555, 4.084, 7.82], [7.476, 1.294, 10.089], [3.641, 5.158, 13.998], [6.813, 3.616, 11.304], [0.866, 2.289, 10.988], [6.264, 4.364, 6.062], [4.168, 6.605, 10.443], [9.69, 10.271, 9.342], [0.821, 5.483, 10.414], [4.898, 4.13, 8.734], [9.876, 1.676, 11.029], [6.743, 2.852, 5.612], [3.355, 4.049, 6.195], [0.734, 3.519, 12.132], [0.94, 9.397, 7.445], [4.732, 4.597, 5.506], [8.635, 9.6, 5.594], [7.628, 8.458, 9.503], [4.528, 9.064, 20.758], [5.497, 1.466, 18.079], [7.96, 2.597, 16.607], [5.89, 4.047, 18.533], [9.472, 4.098, 17.127], [7.297, 0.317, 22.517], [1.999, 9.062, 20.552], [0.757, 2.064, 22.14], [7.296, 7.32, 22.529], [5.569, 6.972, 14.38], [7.296, 3.813, 22.524], [4.853, 3.818, 22.566], [2.051, 9.31, 14.624], [4.853, 7.312, 22.569], [4.532, 2.066, 20.753], [8.482, 7.148, 18.902], [0.74, 7.118, 18.684], [2.701, 2.034, 17.074], [3.065, 3.749, 18.977], [2.668, 8.875, 16.736], [6.002, 2.064, 22.146], [9.775, 9.063, 20.76], [7.088, 3.113, 14.883], [8.882, 2.249, 13.891], [7.215, 2.177, 18.512], [4.854, 0.316, 22.569], [7.248, 5.573, 20.568], [6.0, 9.064, 22.15], [7.073, 4.777, 13.74], [8.484, 7.149, 14.602], [1.4, 2.358, 18.544], [0.751, 5.564, 22.142], [4.459, 3.094, 17.527], [4.524, 8.984, 17.65], [0.659, 4.294, 18.308], [3.413, 7.314, 21.037], [5.996, 5.565, 22.15], [1.675, 3.171, 14.795], [8.446, 3.945, 18.855], [8.66, 7.316, 21.051], [9.655, 4.396, 15.048], [7.246, 9.066, 20.564], [6.836, 5.834, 18.352], [4.53, 5.566, 20.75], [10.109, 3.818, 22.571], [7.178, 5.214, 16.372], [2.05, 7.317, 22.516], [8.489, 0.629, 18.654], [9.776, 5.568, 20.756], [2.245, 5.639, 18.241], [9.707, 0.358, 17.013], [-0.084, 2.308, 17.092], [3.416, 3.815, 21.034], [5.751, 7.357, 17.955], [8.772, 9.618, 12.896], [2.003, 2.067, 20.552], [0.249, 8.325, 14.807], [2.05, 3.811, 22.509], [10.452, 6.346, 14.908], [3.418, 0.314, 21.035], [8.664, 3.816, 21.049], [10.11, 0.316, 22.569], [9.779, 2.068, 20.757], [0.755, 9.062, 22.141], [3.213, 7.371, 18.85], [8.667, 0.316, 21.046], [2.05, 0.312, 22.505], [3.574, 4.809, 16.786], [1.664, 9.085, 18.496], [2.0, 5.571, 20.556], [10.107, 7.312, 22.573], [7.252, 2.07, 20.562], [0.777, 0.408, 18.521], [4.165, 6.69, 12.036], [5.067, 0.835, 15.159], [0.845, 0.399, 15.553], [7.442, 5.057, 11.989], [3.421, -0.267, 18.852], [2.113, 1.588, 15.483], [10.093, 8.879, 17.503], [1.492, 5.82, 16.078], [10.479, 3.159, 13.949], [7.014, 6.195, 14.849], [8.608, -0.349, 15.466], [5.183, 2.649, 15.624], [3.351, 0.612, 14.687], [9.592, 6.221, 16.878], [5.308, 9.972, 16.204], [8.173, 0.545, 13.729], [2.644, 4.714, 15.281], [6.528, 1.235, 14.181], [9.082, 8.8, 14.379]]}, "run_times": ["melt and quench of 2 cells with the learned potential PET-MAD, 64 runs (164 atoms): 2,020 to 6,448 s each on 4 vCPUs (AMD EPYC, Intel Xeon).", "r²SCAN relaxation, 128 runs (164 atoms): 102 to 666 s each on 16 vCPUs (AMD EPYC, Intel Xeon).", "HSE06 single point, 4 runs (164 atoms): 408 to 1,128 s each on 16 vCPUs (AMD EPYC, Intel Xeon)."]}